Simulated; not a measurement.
{"formula": "CaBiF5", "space_group": "C2/c", "property": "band gap", "method": {"name": "HSE06, without phonons or spin–orbit coupling, but for the values that name the coupling", "program": "dft", "known_error": "In our tests on 56 compounds of Tl, Pb or Bi, HSE06 without spin–orbit coupling missed the measured gap by 0.5 eV on average, and was usually too wide."}, "notes": ["HSE06's band edges were sought on its k-mesh, at points where the ground state's bands lie at or near their edges, and where its own levels pointed to a narrower gap. So a place that symmetry doesn't fix is usually taken from those bands, and is only rough.", "The change that spin–orbit coupling makes to the gap is from HSE06 made self-consistent with it.", "In our tests on 16 gaps under 4 eV, HSE06 with the coupling was 0.2 eV narrower than measured on average, and it can be 1 eV narrower in an ionic crystal.", "Coordinates of k are in the reciprocal axes of the conventional cell."], "caution": "The crystal's structure or ground state is in some doubt; see the notes after the results.", "structure": {"cell": {"a": 9.687, "b": 7.099, "c": 8.332, "beta": 114.63}, "sites": [["Ca", "4e", 0, 0.4699, 0.25], ["Bi", "4a", 0, 0, 0], ["F", "4e", 0, 0.1358, 0.25], ["F", "8f", 0.0138, 0.3135, 0.9569], ["F", "8f", 0.2497, 0.4672, 0.3643]], "relaxed_in": "r²SCAN", "starting_structure": "a calculated one from the Alexandria database"}, "values": {"band_gap_eV": 5.24, "gap_type": "direct", "valence_top_at": "near k = (0, 0.49, 0)", "conduction_bottom_at": "near k = (0, 0.49, 0)", "least_direct_gap_eV": 5.24, "band_gap_with_spin_orbit_eV": 4.66, "least_direct_gap_with_spin_orbit_eV": 4.66}, "ground_state": {"method": "r²SCAN", "program": "dft", "energy_above_hull_meV_per_atom": 137, "band_gap_eV": 4.33, "band_gap_with_spin_orbit_eV": 3.78, "magnetic_order": "none"}, "notes_on_the_results": {"notes": ["The remaining notes are on the crystal's structure and ground state.", "Another structure of this formula, one from the Materials Project in space group P2_1/c, lies 99 meV per atom below the crystal."]}, "run_times": {"this_property": ["HSE06 single point with band energies, 2 runs (14 atoms): 11 s (16 k-points, bands at 1 k-point) and 15 s (18 k-points, bands at 5 k-points) on 16 vCPUs (AMD EPYC).", "HSE06+SOC single point with band energies (14 atoms, 16 k-points, bands at 1 k-point): 53 s on 16 vCPUs (AMD EPYC).", "Together these used 21 vCPU-minutes."]}}